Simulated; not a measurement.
{"formula": "CsFeVF6", "space_group": "Imma", "property": "relaxed structure and formation energy", "method": {"name": "r²SCAN+U (U = 2.5 eV on Fe and 1 eV on V)", "program": "dft", "known_error": "On oxides and halides with a U in our tests, it missed measured formation enthalpies by 0.03 eV per atom and volumes by 1% on average. Its competing phases and elements may have used any of our builds. Put on one zero, their energies agreed within 0.13 meV per atom in nine of ten, but about one magnetic run in fifty ended in another state."}, "notes": ["A learned potential took the relaxation's first steps, and DFT finished it. No distortion of lower symmetry was looked for, except any that an order of spins or orbitals brings, so the crystal may be unstable against one.", "The hull is built from a list of measured and predicted phases of these elements, in the same method. Most of those were relaxed by a learned potential and then loosely by DFT, which in a few left the potential's cell as it was.", "The energies of the metals with a U, and of O₂, F₂ and Cl₂, each have a shift that is fitted to measured formation enthalpies.", "In our tests on fluorides of Cr and Co, the method favoured the metal's higher valence by about 0.2 eV per metal atom, which bears on the energy above the hull.", "A label such as F1 counts that element's sites, in the structure's order.", "The formation energy is relative to bcc Cs, Fe's fitted energy, V's fitted energy and F₂'s fitted energy.", "Our list of phases has no other structure of this formula, so none was compared.", "The relaxed crystal is itself among the listed phases, one from the Materials Project.", "In our tests on five chlorides and bromides, the gap in r²SCAN with a U was up to 1.5 eV too narrow. We have tested no fluoride, whose gap may be several eV too narrow.", "r²SCAN+U can choose the wrong magnetic order, or give one to a crystal that really has none."], "caution": "Some of these results are doubtful; see the notes after them.", "structure": {"cell": {"a": 7.284, "b": 7.581, "c": 10.496}, "sites": [["Cs", "4e", 0, 0.25, 0.6287], ["Fe", "4c", 0.25, 0.25, 0.25], ["V", "4a", 0, 0, 0], ["F", "4e", 0, 0.25, 0.3281], ["F", "4e", 0, 0.25, 0.9413], ["F", "16j", 0.1875, 0.0427, 0.124]], "relaxed_in": "r²SCAN+U (U = 2.5 eV on Fe and 1 eV on V)", "before_relaxation": {"source": "a calculated one from the Materials Project", "space_group": "Imma", "cell": {"a": 7.426, "b": 7.622, "c": 10.737}, "sites": [["Cs", "4e", 0, 0.25, 0.6239], ["Fe", "4c", 0.25, 0.25, 0.25], ["V", "4a", 0, 0, 0], ["F", "4e", 0, 0.25, 0.325], ["F", "4e", 0, 0.25, 0.9337], ["F", "16j", 0.1892, 0.0468, 0.1212]]}}, "values": {"formation_energy_eV_per_atom": -3.016, "energy_above_hull_meV_per_atom": 0, "band_gap_eV": 1.37, "gap_is_direct": true, "least_direct_gap_eV": 1.37, "density_g_per_cm3": 4.05, "volume_Å3_per_atom": 16.1, "magnetic_order": "antiferromagnetic", "kind_of_order_is_decided_in_this_method": true, "net_moment_μB_per_formula_unit": 0.0, "dimensions_of_bonding": 3, "is_polar": false, "nearest_neighbours_Å": {"V–F": 1.91, "Fe–F": 2.0, "Cs–F": 3.16}, "neighbours": {"Cs": "18 F (6 at 3.16 to 3.28 and 12 at 3.68 to 3.83 Å)", "Fe": "6 F (2 at 2.00 and 4 at 2.10 Å) [FeF₆ octahedron, angles 83 to 97°]", "V": "6 F (4 at 1.91 and 2 at 1.99 Å) [VF₆ octahedron]", "F1": "2 Fe at 2.00 Å (132° apart) and 1 Cs at 3.16 Å", "F2": "2 V at 1.99 Å (144° apart) and 1 Cs at 3.28 Å", "F3": "1 V at 1.91 Å, 1 Fe at 2.10 Å (V–F–Fe 135°) and 2 Cs at 3.18 and 3.68 Å"}, "shortest_distances_of_other_pairs_Å": {"Fe–Fe": 3.64, "Fe–V": 3.71, "V–V": 3.79}, "lowest_mixture_of_other_formulas": [{"formula": "CsVF4", "space_group": "Pmmn", "share_of_atoms": 0.667, "formation_energy_eV_per_atom": -3.224, "structure_is_from": "the Materials Project"}, {"formula": "FeF2", "space_group": "P4_2/mnm", "share_of_atoms": 0.333, "formation_energy_eV_per_atom": -2.537, "structure_is_from": "the Materials Project"}], "energy_above_that_mixture_meV_per_atom": -20}, "notes_on_the_results": {"notes": ["Through its 6 F, Fe shares corners with 2 Fe (Fe–F–Fe 132°) and 4 V. Through its 6 F, V shares corners with 4 Fe and 2 V (V–F–V 144°). That count leaves out Cs.", "Occupations of the d shells' natural orbitals, out of 1 for each spin, with U = 2.5 eV on Fe and 1 eV on V: Fe, majority 1.00 × 3, 0.99 × 2 and minority 0.99, 0.10, 0.06, 0.03 × 2; V, majority 0.99 × 2, 0.23, 0.17, 0.12 and minority 0.19, 0.16, 0.10, 0.07 × 2.", "The electrons with a U may settle in several states, and this is the lowest that a search found in this cell.", "The band gap is direct, at the zone-boundary point k = (0, 0, 1). Here k is in the reciprocal axes of the conventional cell."]}, "run_times": {"relaxation_and_ground_state": ["The learned potential PET-OMat, first guess at the structure, which DFT may not use (18 atoms): 6 s on 4 vCPUs (AMD EPYC).", "r²SCAN+U single point, 11 runs (18 atoms, spin-polarised): from 27 s (3×3×3 k-mesh) to 62 s (45 k-points) on 4 vCPUs (Intel Xeon), summing to 8.3 min.", "r²SCAN+U single point, 10 runs (spin-polarised): from 18 s (18 atoms, 45 k-points, light settings) to 43 s (36 atoms, 32 k-points, light settings) on 16 vCPUs (Intel Xeon), summing to 5.0 min.", "r²SCAN+U search for the lowest filling of the orbitals, 2 runs (18 atoms, 2×2×2 k-mesh, spin-polarised, light settings): 46 s to 16 min each on 4 vCPUs (Intel Xeon).", "r²SCAN+U relaxation (18 atoms, 3×3×3 k-mesh, spin-polarised, 6 steps): 14 s on 16 vCPUs (Intel Xeon).", "r²SCAN+U single point (18 atoms, 45 k-points, light settings): 2.5 min on 4 vCPUs (Intel Xeon).", "r²SCAN+U single point with band energies, 2 runs (18 atoms, 5×5×5 k-mesh, spin-polarised): 57 s (bands at 44 k-points) and 59 s (bands at 133 k-points) on 16 vCPUs (Intel Xeon).", "Together these used 3.8 vCPU-hours."]}}